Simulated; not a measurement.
{"formula": "Pb4Zr3TiO12", "space_group": "I4mm", "property": "refractive index and optical absorption", "method": {"name": "r²SCAN by independent particles, moved to HSE06's gap, without excitons, local fields, phonons or spin–orbit coupling", "program": "dft", "known_error": "In our tests on 54 crystals with direct gaps over 1.2 eV, it missed the refractive index measured below the gap by 3% on average, while Abbe numbers were about a quarter too high, and absorption near the edge was often only half the measured."}, "notes": ["If p, d or f levels of Pb form a band edge, spin–orbit coupling mixes them, which can brighten a weak or forbidden transition, though not one that parity forbids, and can shrink the spread between polarisations.", "The onsets share the error of HSE06's gap. In our tests on 25 oxides of early transition metals to which it gave 2 to 4 eV, HSE06 missed the measured gap, mostly an edge of absorption, by 0.4 eV on average, and was usually too wide.", "Coordinates of k are in the reciprocal axes of the conventional cell.", "The remaining notes are on the crystal's structure and ground state.", "The gap in r²SCAN is typically 20 to 30% too narrow, by our tests.", "With spin–orbit coupling a gap in r²SCAN is usually too narrow, so it needn't be nearer the real one than the gap without."], "caution": "Some of these results are doubtful; see the notes after them.", "values": {"refractive_index_at_long_wavelengths": 2.34, "electronic_permittivity": 5.46, "refractive_index_at_589_nm": 2.42, "refractive_index_at_589_nm_by_polarisation": {"across c": 2.43, "along c": 2.42}, "birefringence_at_long_wavelengths": 0.01, "birefringence_at_589_nm": 0.013, "abbe_number": 21, "onset_of_direct_absorption_at_1_per_μm_eV": 3.78, "onset_above_band_gap_eV": 0.51, "onset_of_direct_absorption_at_10_per_μm_eV": 4.43, "direct_absorption_at_589_nm_per_μm": 0, "efficiency_of_an_ideal_solar_cell_0.5_μm_thick_by_direct_absorption_percent": 0.5}, "structure": {"cell": {"a": 8.148, "c": 8.56}, "sites": [["Pb", "8c", 0.2385, 0.2385, 0], ["Zr", "2a", 0, 0, 0.2901], ["Zr", "4b", 0, 0.5, 0.2836], ["Ti", "2a", 0, 0, 0.774], ["O", "2a", 0, 0, 0.0598], ["O", "2a", 0, 0, 0.57], ["O", "4b", 0, 0.5, 0.0535], ["O", "8d", 0.2405, 0, 0.8204], ["O", "8d", 0.2511, 0, 0.3276]], "relaxed_in": "r²SCAN", "starting_structure": "an ordered model of a disordered alloy, made by putting other elements into a structure from the Materials Project or the Crystallography Open Database and relaxing it with the learned potential PET-OMat"}, "ground_state": {"method": "r²SCAN", "program": "dft", "energy_above_hull_meV_per_atom": 40, "magnetic_order": "none"}, "notes_on_the_results": {"notes": ["Every transition is moved up by 0.56 eV, which makes the least direct gap 3.28 eV, as in HSE06. That is also its band gap.", "The transition across r²SCAN's least direct gap, at the zone-boundary point k = (0, 0, 1), is weak: its Kane energy 2|p|²/m is 0.17 eV, as a mean over polarisations (0.25 across c and 0.00 along c). That is summed over the 2 transitions within about 0.03 eV of the lowest. The first transition at that point whose mean Kane energy is 1 eV or more lies 0.49 eV higher.", "Direct absorption that is under 1 per μm, but can still matter in a thick piece, begins at the least direct gap of 3.28 eV.", "Some polarisation reaches 1 per μm at 3.76 eV, and at 3.95 eV all of them do, a spread of 0.19 eV. By axis, it is first reached at 3.95 eV across c and 3.76 eV along c.", "Up to 10 eV, the mean ε₂, smoothed, has a peak of 9.9 at 7.5 eV.", "Spin–orbit coupling, which is left out, narrows the band gap by 0.27 eV, and may move the onsets by as much.", "The remaining notes are on the crystal's structure and ground state.", "Another structure of this formula, one from the Materials Project in space group Pm, lies 9 meV per atom below the crystal."]}, "run_times": {"this_property": ["HSE06 single point with band energies (20 atoms, 32 k-points, bands at 1 k-point): 26 s on 16 vCPUs (AMD EPYC).", "r²SCAN single point with independent-particle optics, 2 runs (20 atoms, 4×4×4 k-mesh): 22 s (1 k-point for the optics, 52 empty bands) and 3.5 min (81 empty bands) on 4 vCPUs (AMD EPYC).", "Together these used 23 vCPU-minutes."]}}